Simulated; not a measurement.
{"material": "amorphous SiO₂/largely crystalline HfO₂ with an oxide layer of 50% Al and 50% Ra", "family": "dipole layers between amorphous silica and largely crystalline hafnia", "design": {"dopant": "Ra", "codopant": "Al", "share": 50}, "added_cations_1e14_per_cm2": {"Al": 3.63, "Ra": 3.63}, "method": "Learned potentials made this structure. NEP89 quenched the two films, and PET-MAD relaxed them, and then, with every mass set to 25 u, melted the middle of the stack at 5000 K, held it at 3200 K for 4.5 ps, cooled it to 1400 K in 9 ps and then to 100 K, and relaxed it. r²SCAN at 500 eV (PAW, Γ point, dipole correction) then relaxed it for up to 12 steps, towards 0.12 eV/Å. Atoms tagged 0 stayed where the potentials put them, and those tagged 2 moved as one body. The undoped stacks' and crystalline oxides' values were calculated beforehand in the DFT code, with the same PAW files. A threshold shift is the vacuum step of a blank, which is the same stack with a layer of HfO₂, less this stack's.", "check_against_measurements": "This method missed its check: for six elements, differences between mean shifts were 0.32 V off, where 0.25 was allowed and predicting no change gives 0.44. That supports a large change's direction, and not its size. The other quantities are unchecked. Measured with Al alone, in other stacks: +40 mV for each 10¹⁴/cm² (Suarez-Segovia et al., IEEE Electron Device Letters), and +0.12 V for 0.56 nm of its oxide (Zheng et al., IEEE Transactions on Electron Devices, 2022). No measured shift was compared for Ra.", "limits": "There is no silicon channel, gate metal or fixed charge, and the layer was put at the interface by hand. The potentials have no explicit long-range electrostatics. PET-MAD's energies favour large dipoles more than r²SCAN's do, so it probably exaggerates differences between layers. The slab's free faces can set its gap. The melt's height is fixed by an assumed volume for each oxide, which the added thickness mostly repeats.", "note": "This is one small glass. Its step scatters from glass to glass by 0.6 to 1.2 V, depending on the layer, so only the mean of many is a prediction. A state's shares are as the DFT code divides it among the atoms, and another division would give other shares.", "zero_of_the_shifts": "The blank only adds HfO₂ to HfO₂, which should shift nothing, yet its vacuum step lies 0.26 ± 0.05 V from that of the stack with no layer, for an unknown cause. So the zero of these shifts is unsure by about that much, and those from the blank were mostly more negative than the measured ones.", "threshold_shift_of_all_cells_V": {"mean": -0.494, "standard_error": 0.077, "cells": 127, "mean_from_the_stack_with_no_layer": -0.227}, "r2SCAN": {"vacuum_step_hafnia_less_silica_eV": -1.284, "slab_gap_eV": 4.397, "highest_filled_state_shares": {"Si": 0.0, "O": 0.95, "Hf": 0.05, "Al": 0.0, "Ra": 0.0}, "lowest_empty_state_shares": {"Si": 0.01, "O": 0.46, "Hf": 0.51, "Al": 0.01, "Ra": 0.01}, "threshold_shift_V": -1.021, "largest_force_left_eV_per_angstrom": 0.108, "dopants": {"Al": {"effective_coordination_number": 4.13, "oxygen_bond_angstrom": 1.787, "share_of_its_oxygens_on_Si": 0.15, "share_of_its_oxygens_on_Hf": 0.69}, "Ra": {"effective_coordination_number": 6.14, "oxygen_bond_angstrom": 2.805, "share_of_its_oxygens_on_Si": 0.48, "share_of_its_oxygens_on_Hf": 0.56}}, "Si_O_Si_bridges": 44, "oxygens_on_one_Si": 8, "O_O_bonds": 0}, "structure_from_the_learned_potentials": {"cell_angstrom": [10.5, 10.5, 29.0], "elements": "Si O Si Si Si O O Si O O Si O O O O O Si O Si O O O O Si O Si Si O O O O Si O O O Si Si Si O O O Si Si Si Si O Si O O O O O O Si O O Si O O O O O O O O O Si O O Si O O Hf Hf O O O O Hf O Hf O O O O O O O Hf O O O O Hf Hf O O O Hf Hf O O Hf Hf O O O Hf O O O O O O O Hf Hf O Hf O O O O O O O O Hf O Hf O Hf Hf O O Hf O Hf O Hf O Hf Hf O O O O Al O O Ra O O O O Ra Ra Al O Al Ra Al", "tags": "000101000001100001110101011000110100001110110110101011000011010011101011212221211122111211212222122122212211221122212211112211121211211221221111111111111111111111", "positions_angstrom": [[4.517, 4.554, 6.134], [3.075, 4.313, 6.827], [4.161, 9.939, 6.151], [8.541, 7.03, 12.001], [8.043, 7.101, 6.216], [4.461, 0.507, 10.171], [4.951, 3.144, 5.477], [3.866, 0.668, 8.632], [1.1, 3.578, 8.494], [8.564, 9.489, 8.582], [5.426, 1.963, 6.494], [6.521, 9.289, 10.17], [0.502, 1.602, 11.74], [9.339, 2.092, 8.222], [1.422, 2.11, 6.386], [8.844, 5.83, 5.62], [1.598, 0.598, 6.967], [9.902, 6.496, 12.722], [5.03, 9.574, 10.809], [8.801, 7.922, 10.683], [9.036, 8.365, 6.278], [5.62, 4.355, 11.97], [6.899, 2.22, 7.06], [0.929, 5.903, 12.595], [2.257, 0.732, 8.446], [6.114, 5.698, 11.202], [8.188, 9.325, 10.129], [7.51, 6.721, 7.714], [4.508, 1.939, 7.848], [8.569, 0.456, 6.325], [10.208, 10.201, 13.488], [2.298, 8.605, 11.699], [5.689, 4.797, 7.24], [6.114, 5.176, 14.608], [2.621, 10.382, 5.931], [6.006, 6.187, 8.013], [9.541, 4.578, 6.335], [8.461, 1.982, 6.841], [5.422, 6.966, 11.98], [5.811, 5.891, 9.616], [3.633, 8.692, 10.696], [9.264, 9.726, 7.115], [5.306, 4.172, 13.599], [2.622, 4.706, 14.756], [1.624, 3.633, 6.941], [5.45, 9.548, 12.426], [10.375, 0.04, 11.914], [5.227, 0.574, 5.679], [7.707, 5.739, 11.519], [0.638, 4.596, 6.076], [1.015, 9.551, 11.221], [5.017, 7.252, 7.292], [1.524, 5.783, 14.134], [5.968, 8.081, 13.029], [9.304, 4.631, 7.969], [4.519, 5.859, 5.143], [5.155, 7.275, 5.666], [0.322, 10.137, 7.16], [1.809, 7.018, 11.797], [7.604, 7.93, 13.014], [6.736, 7.377, 5.282], [3.696, 4.56, 13.561], [4.384, 8.617, 5.244], [4.37, 9.854, 7.79], [2.73, 9.228, 13.104], [9.682, 3.513, 10.396], [10.281, 3.13, 11.844], [8.979, 3.137, 5.819], [5.386, 7.894, 14.528], [10.008, 3.449, 8.854], [5.386, 2.625, 14.051], [9.215, 3.062, 12.969], [3.678, 2.983, 22.337], [2.006, 1.766, 19.626], [8.921, 1.572, 21.852], [3.68, 1.611, 23.812], [1.931, 4.101, 22.035], [3.922, 5.476, 19.543], [0.179, 2.986, 22.333], [6.954, 2.706, 20.168], [5.261, 1.617, 19.772], [8.177, 6.506, 15.661], [5.426, 1.572, 21.851], [3.676, 6.871, 23.782], [7.239, 7.989, 20.114], [7.887, 2.473, 17.517], [5.909, 10.473, 18.731], [1.933, 9.358, 22.023], [5.496, 6.655, 19.748], [0.203, 3.065, 17.158], [7.178, 4.431, 23.856], [1.96, 4.932, 18.359], [3.675, 4.429, 23.857], [0.181, 8.241, 22.304], [5.426, 5.579, 23.421], [8.927, 4.098, 22.041], [9.384, 0.836, 16.263], [3.684, 9.667, 23.842], [8.931, 0.316, 23.429], [7.336, 9.086, 18.4], [5.426, 4.099, 22.045], [0.18, 4.431, 23.85], [7.181, 8.238, 22.308], [3.788, 4.267, 17.872], [0.178, 6.871, 23.775], [5.424, 6.826, 21.829], [2.085, 8.117, 18.253], [8.919, 6.4, 19.803], [5.436, 9.356, 22.026], [1.93, 6.831, 21.825], [5.849, 5.38, 17.599], [5.31, 2.838, 18.101], [7.176, 1.613, 23.813], [0.182, 9.668, 23.842], [0.18, 1.612, 23.802], [9.552, 1.621, 18.151], [3.682, 8.238, 22.305], [7.176, 6.871, 23.784], [7.065, 3.948, 18.581], [5.414, 7.869, 18.113], [0.226, 8.116, 20.153], [0.168, 2.507, 19.849], [8.922, 6.827, 21.826], [7.185, 9.668, 23.847], [0.234, 5.6, 19.776], [3.935, 9.923, 16.693], [3.52, 0.328, 19.716], [1.93, 5.579, 23.414], [8.958, 10.239, 18.797], [7.176, 2.985, 22.338], [1.938, 3.274, 15.008], [6.307, 6.801, 16.021], [8.928, 5.579, 23.416], [0.978, 0.416, 18.392], [2.73, 2.449, 17.69], [5.433, 0.317, 23.43], [1.934, 1.574, 21.85], [2.059, 6.556, 19.699], [8.931, 9.356, 22.024], [1.934, 0.317, 23.427], [8.896, 4.816, 18.356], [0.197, 9.088, 18.425], [3.91, 9.294, 18.505], [10.449, 8.773, 16.205], [0.167, 5.899, 16.651], [3.769, 7.939, 20.199], [8.965, 10.435, 11.068], [10.412, 10.397, 15.233], [7.128, 8.733, 16.49], [3.656, 2.868, 20.193], [6.04, 0.797, 15.866], [9.047, 7.657, 18.142], [3.409, 5.224, 16.082], [0.926, 4.35, 12.068], [1.486, 0.689, 15.438], [3.02, 1.429, 13.08], [8.822, 3.965, 15.145], [1.578, 2.184, 16.361], [7.102, 5.439, 20.036], [9.562, 7.198, 16.445], [2.634, 8.163, 15.361], [0.216, 4.74, 18.008]]}, "structure_after_r2SCAN": {"cell_angstrom": [10.5, 10.5, 29.0], "elements": "Si O Si Si Si O O Si O O Si O O O O O Si O Si O O O O Si O Si Si O O O O Si O O O Si Si Si O O O Si Si Si Si O Si O O O O O O Si O O Si O O O O O O O O O Si O O Si O O Hf Hf O O O O Hf O Hf O O O O O O O Hf O O O O Hf Hf O O O Hf Hf O O Hf Hf O O O Hf O O O O O O O Hf Hf O Hf O O O O O O O O Hf O Hf O Hf Hf O O Hf O Hf O Hf O Hf Hf O O O O Al O O Ra O O O O Ra Ra Al O Al Ra Al", "tags": "000101000001100001110101011000110100001110110110101011000011010011101011212221211122111211212222122122212211221122212211112211121211211221221111111111111111111111", "positions_angstrom": [[4.517, 4.554, 6.134], [3.075, 4.313, 6.827], [4.161, 9.939, 6.151], [8.479, 7.215, 12.037], [8.043, 7.101, 6.216], [4.436, 0.6, 10.165], [4.951, 3.144, 5.477], [3.866, 0.668, 8.632], [1.1, 3.578, 8.494], [8.564, 9.489, 8.582], [5.426, 1.963, 6.494], [6.485, 9.404, 10.144], [0.502, 1.752, 11.672], [9.339, 2.092, 8.222], [1.422, 2.11, 6.386], [8.844, 5.83, 5.62], [1.598, 0.598, 6.967], [9.836, 6.684, 12.762], [4.978, 9.658, 10.78], [8.792, 8.114, 10.746], [9.036, 8.365, 6.278], [5.641, 4.472, 11.928], [6.899, 2.22, 7.06], [0.846, 6.08, 12.496], [2.257, 0.732, 8.446], [6.099, 5.819, 11.184], [8.15, 9.467, 10.125], [7.51, 6.721, 7.714], [4.508, 1.939, 7.848], [8.569, 0.456, 6.325], [10.096, 10.362, 13.375], [2.204, 8.747, 11.586], [5.689, 4.797, 7.24], [6.0, 5.348, 14.541], [2.621, 10.382, 5.931], [6.006, 6.187, 8.013], [9.541, 4.578, 6.335], [8.461, 1.982, 6.841], [5.368, 7.097, 11.906], [5.796, 5.944, 9.598], [3.572, 8.796, 10.609], [9.264, 9.726, 7.115], [5.25, 4.311, 13.534], [2.586, 4.89, 14.602], [1.624, 3.633, 6.941], [5.363, 9.676, 12.385], [10.33, 0.213, 11.815], [5.227, 0.574, 5.679], [7.688, 5.92, 11.502], [0.638, 4.596, 6.076], [0.94, 9.712, 11.101], [5.017, 7.252, 7.292], [1.538, 6.0, 13.983], [5.851, 8.21, 12.987], [9.304, 4.631, 7.969], [4.519, 5.859, 5.143], [5.155, 7.275, 5.666], [0.322, 10.137, 7.16], [1.67, 7.171, 11.617], [7.493, 8.092, 13.018], [6.736, 7.377, 5.282], [3.64, 4.654, 13.409], [4.384, 8.617, 5.244], [4.37, 9.854, 7.79], [2.625, 9.339, 12.996], [9.606, 3.568, 10.367], [10.227, 3.242, 11.822], [8.979, 3.137, 5.819], [5.205, 8.033, 14.446], [10.008, 3.449, 8.854], [5.358, 2.778, 13.984], [9.185, 3.107, 12.962], [3.521, 3.248, 22.167], [1.845, 2.036, 19.467], [8.764, 1.837, 21.682], [3.523, 1.875, 23.642], [1.774, 4.365, 21.865], [3.737, 5.742, 19.436], [0.022, 3.251, 22.162], [6.811, 2.949, 20.018], [5.1, 1.869, 19.597], [7.989, 6.732, 15.574], [5.269, 1.837, 21.681], [3.519, 7.135, 23.612], [7.065, 8.243, 19.963], [7.724, 2.742, 17.371], [5.765, 10.712, 18.607], [1.776, 9.622, 21.853], [5.332, 6.901, 19.578], [0.05, 3.346, 17.005], [7.021, 4.696, 23.686], [1.815, 5.295, 18.128], [3.518, 4.693, 23.687], [0.024, 8.505, 22.133], [5.269, 5.843, 23.251], [8.77, 4.362, 21.87], [9.208, 1.107, 16.097], [3.527, 9.931, 23.671], [8.774, 0.581, 23.259], [7.194, 9.334, 18.256], [5.269, 4.363, 21.875], [0.023, 4.696, 23.68], [7.024, 8.502, 22.138], [3.632, 4.529, 17.76], [0.02, 7.135, 23.605], [5.267, 7.09, 21.659], [1.946, 8.426, 18.098], [8.771, 6.643, 19.642], [5.278, 9.62, 21.856], [1.773, 7.095, 21.655], [5.657, 5.63, 17.541], [5.153, 3.096, 17.974], [7.018, 1.877, 23.643], [0.025, 9.933, 23.671], [0.023, 1.876, 23.632], [9.39, 1.9, 17.984], [3.525, 8.503, 22.135], [7.018, 7.136, 23.614], [6.911, 4.2, 18.453], [5.269, 8.104, 17.925], [0.076, 8.385, 19.989], [0.016, 2.795, 19.714], [8.765, 7.092, 21.656], [7.028, 9.932, 23.677], [0.094, 5.867, 19.61], [3.845, 10.205, 16.516], [3.364, 0.616, 19.522], [1.773, 5.843, 23.244], [8.794, 10.515, 18.612], [7.018, 3.249, 22.168], [1.854, 3.496, 14.881], [6.131, 7.025, 15.937], [8.771, 5.843, 23.246], [0.801, 0.697, 18.254], [2.541, 2.75, 17.574], [5.276, 0.581, 23.26], [1.777, 1.839, 21.68], [1.905, 6.862, 19.517], [8.774, 9.62, 21.854], [1.777, 0.581, 23.257], [8.748, 5.073, 18.202], [0.052, 9.364, 18.252], [3.815, 9.595, 18.299], [10.259, 9.052, 16.089], [-0.007, 6.214, 16.487], [3.634, 8.214, 20.035], [8.908, 10.65, 10.971], [10.27, 10.656, 15.107], [7.02, 8.953, 16.36], [3.496, 3.142, 20.035], [6.182, 1.006, 15.688], [8.886, 7.915, 18.016], [3.356, 5.441, 15.922], [0.797, 4.529, 11.993], [1.319, 0.948, 15.341], [2.977, 1.542, 13.1], [8.683, 4.234, 15.048], [1.423, 2.454, 16.225], [6.953, 5.693, 19.904], [9.356, 7.486, 16.305], [2.41, 8.309, 15.298], [0.068, 5.037, 17.822]]}, "run_times": ["melt and quench of 2 cells with the learned potential PET-MAD, 64 runs (162 atoms): 1,942 to 4,843 s each on 4 vCPUs (AMD EPYC, Intel Xeon).", "r²SCAN relaxation, 128 runs (162 atoms): 213 to 3,487 s each on 16 vCPUs (AMD EPYC, Intel Xeon).", "HSE06 single point, 4 runs (162 atoms): 489 to 642 s each on 16 vCPUs (AMD EPYC)."]}